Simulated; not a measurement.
{"formula": "CuTe", "space_group": "Pmmn", "property": "sound speeds, the Debye temperature, and rough estimates of the thermal conductivity", "method": {"name": "Christoffel's equation for sound, starting from the crystal as relaxed in optB86b-vdW", "program": "VASP 6.6.1", "run_in": "optB86b-vdW", "by_quantity": ["Debye temperature, longitudinal speed of sound, transverse speed of sound: optB86b-vdW, from the elastic constants"], "in_general": "The elastic constants, from strained cells in the ground state's own method, give the speeds and the Debye temperature. Cahill's model gives the conductivity of a glass, and Slack's formula a rough one for the crystal, with no scattering calculated and the anharmonicity guessed from Poisson's ratio. In our test on 51 measured crystals, with r²SCAN's elastic constants, Slack's was typically off by a factor of 2.6, either way. The ground state's own program gives the stresses. Our own scripts fit the elastic constants to them, and apply the published formulas."}, "values": {"longitudinal_sound_speed_of_a_polycrystal_in_km/s": 2.76, "shear_sound_speed_of_a_polycrystal_in_km/s": 1.57, "Debye_mean_of_the_sound_speeds_in_km/s": 1.71, "highest_sound_speed_in_any_direction_in_km/s": 3.57, "lowest_sound_speed_in_any_direction_in_km/s": 1.24, "acoustic_impedance_of_a_polycrystal_in_MRayl": 19.4, "Debye_temperature_from_the_elastic_constants_in_K": 180, "least_lattice_thermal_conductivity_at_300_K_by_Cahill's_model_in_W/(m_K)": 0.4, "lattice_thermal_conductivity_at_300_K_by_Slack's_formula_in_W/(m_K)": null}, "structure": {"origin_choice": 2, "cell": {"a": 3.208, "b": 3.993, "c": 7.059}, "sites": [["Cu", "2a", 0.25, 0.25, 0.0395], ["Te", "2b", 0.25, 0.75, 0.2764]], "relaxed_in": "optB86b-vdW", "starting_structure": "a measured one from the Crystallography Open Database"}, "notes_on_the_results": {"notes": ["Sound, from the elastic constants by VASP's optB86b-vdW: in a polycrystal 2.76 km/s lengthwise and 1.57 in shear, from a bulk modulus of 30.4 GPa, a shear modulus of 17.3 GPa and a density of 7.02 g/cm³. Its acoustic impedance is 19.4 MRayl.", "The three waves' speeds in km/s are 2.95, 1.77 and 1.24 along a; 3.57, 1.77 and 1.68 along b; 2.12, 1.68 and 1.24 along c. Over all directions they range from 1.24 to 3.57.", "Debye temperature: 180 K, from a mean speed of 1.71 km/s, which is over the single crystal's directions and weights the slowest waves most.", "Cahill's model gives 0.40 W/(m K) at 300 K for the conductivity that its lattice would have as a glass, which is roughly the least that it could have.", "In optB86b-vdW it is a metal, whose electrons carry and scatter heat, so Slack's estimate is left out."]}, "run_times": {"this_calculation": ["The learned potential PET-OMat, finite-difference Hessian to precondition DFT's relaxation, 6 runs (4 atoms): 8 s each on 4 vCPUs (AMD EPYC), summing to 48 s.", "VASP, optB86b-vdW relaxation in a fixed cell for the elastic constants, 6 runs (4 atoms, 4,807 k-points): from 13 min to 19 min (both of those: 3 steps) on 16 vCPUs, summing to 93 min.", "Together these used 25 vCPU-hours."]}}